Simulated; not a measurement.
{"formula": "BaZnB2O5", "space_group": "C2", "property": "refractive index and optical absorption", "method": {"name": "r²SCAN by independent particles, moved to HSE06's gap, without excitons, local fields, phonons or spin–orbit coupling", "program": "dft", "known_error": "In our tests on 54 crystals with direct gaps over 1.2 eV, it missed the refractive index measured below the gap by 3% on average, while Abbe numbers were about a quarter too high, and absorption near the edge was often only half the measured."}, "notes": ["The remaining notes are on the crystal's structure and ground state.", "The gap in r²SCAN is typically 20 to 30% too narrow, by our tests."], "structure": {"cell": {"a": 6.281, "b": 9.171, "c": 4.164, "beta": 99}, "sites": [["Ba", "2a", 0, 0, 0], ["Zn", "2b", 0, 0.4027, 0.5], ["B", "4c", 0.1725, 0.6915, 0.3748], ["O", "2b", 0, 0.7593, 0.5], ["O", "4c", 0.1999, 0.2776, 0.7821], ["O", "4c", 0.2122, 0.5465, 0.4103]], "relaxed_in": "r²SCAN", "starting_structure": "a calculated one, made by putting other elements into a structure from the Materials Project or the Crystallography Open Database and relaxing it with the learned potential PET-OMat"}, "values": {"refractive_index_at_long_wavelengths": 1.67, "electronic_permittivity": 2.78, "refractive_index_at_589_nm": 1.68, "refractive_index_at_589_nm_by_polarisation": {"at 29° from c": 1.64, "at 20° from a": 1.7, "along b": 1.71}, "birefringence_at_long_wavelengths": 0.073, "birefringence_at_589_nm": 0.077, "abbe_number": 63, "onset_of_direct_absorption_at_1_per_μm_eV": 5.98, "onset_above_band_gap_eV": 0.52, "onset_of_direct_absorption_at_10_per_μm_eV": 7.38, "direct_absorption_at_589_nm_per_μm": 0, "efficiency_of_an_ideal_solar_cell_0.5_μm_thick_by_direct_absorption_percent": 0.0}, "ground_state": {"method": "r²SCAN", "program": "dft", "energy_above_hull_meV_per_atom": 9, "magnetic_order": "none"}, "notes_on_the_results": {"notes": ["Every transition is moved up by 1.31 eV, which makes the least direct gap 5.92 eV, as in HSE06. The band gap in HSE06 is 5.46 eV, and without phonons nothing is absorbed between the two.", "The transition across r²SCAN's least direct gap, at Γ, is weak: its Kane energy 2|p|²/m is 0.56 eV, as a mean over polarisations. No transition at that point up to 3.0 eV higher has a mean Kane energy of 1 eV.", "Some polarisation reaches 1 per μm at 5.94 eV, and at 6.48 eV all of them do, a spread of 0.54 eV. The first polarisation lies at 21° from c and the last at 37° from a, 83° apart.", "Up to 13 eV, the mean ε₂, smoothed, has peaks of 3.2 at 9.8 eV and 3.0 at 12.1 eV.", "The onsets share the error of HSE06's gap. In our tests on crystals other than halides to which it gave 4 to 6 eV, HSE06 missed 14 measured band gaps by 0.4 eV on average, nearly always too narrow, and 28 edges of absorption by as much, either way."]}, "run_times": {"this_property": ["HSE06 single point with band energies (9 atoms, 54 k-points, bands at 5 k-points): 27 s on 16 vCPUs (Intel Xeon).", "r²SCAN single point with independent-particle optics, 2 runs (9 atoms, 160 k-points): 20 s (1 k-point for the optics, 23 empty bands) and 7.4 min (32 empty bands) on 4 vCPUs (AMD EPYC).", "Together these used 38 vCPU-minutes."]}}